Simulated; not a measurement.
{"formula": "C2H9BKN", "space_group": "P2_1/c", "property": "point defect", "of": {"defect": "H vacancy", "site": ["H", "4e", 0.0971, 0.5396, 0.2257]}, "method": {"name": "r²SCAN+rVV10 supercell at one k-point, searched from several starting structures in PBEsol, corrected for its size, and set against HSE06's band edges", "program": "VASP 6.6.1, with our DFT code for the band edges and the permittivity, and pydefect 0.10.1 for the correction"}, "notes": ["The remaining notes are on the crystal's structure and ground state.", "The gap in r²SCAN+rVV10 is typically 20 to 30% too narrow, by our tests."], "caution": "Some of these results are doubtful; see the notes after them.", "structure": {"cell": {"a": 10.645, "b": 5.347, "c": 9.373, "beta": 95.32}, "sites": [["K", "4e", 0.1387, 0.0264, 0.1841], ["B", "4e", 0.1524, 0.4984, 0.3454], ["C", "4e", 0.3493, 0.1884, 0.9624], ["C", "4e", 0.3632, 0.5868, 0.2664], ["N", "4e", 0.2856, 0.0976, 0.8294], ["H", "4e", 0.092, 0.1617, 0.905], ["H", "4e", 0.0971, 0.5396, 0.2257], ["H", "4e", 0.1509, 0.6958, 0.4172], ["H", "4e", 0.2925, 0.1671, 0.5081], ["H", "4e", 0.3201, 0.6427, 0.1606], ["H", "4e", 0.3679, 0.039, 0.0438], ["H", "4e", 0.377, 0.7578, 0.3333], ["H", "4e", 0.4413, 0.2296, 0.4459], ["H", "4e", 0.4572, 0.5125, 0.2519]], "relaxed_in": "r²SCAN+rVV10", "starting_structure": "a measured one from the Crystallography Open Database"}, "values": {"host_band_gap_eV": 5.02, "stable_charges": [1, 0, -1], "further_charges_may_be_stable": true, "transition_levels": [{"charges": "+1/0", "above_valence_band_eV": 2.43, "below_conduction_band_eV": 2.59}, {"charges": "0/-1", "above_valence_band_eV": 4.46, "below_conduction_band_eV": 0.56}], "formation_energy_with_fermi_level_at_valence_band_top_eV": {"+1": -0.98, "0": 1.45, "-1": 5.91}, "formation_energy_with_fermi_level_in_mid_gap_eV": 1.45, "growth_for_these_energies": {"chemical_potentials_from_elements_at_0_K_eV": {"H": -0.32}, "in_equilibrium_with": ["the phases into which the crystal would decompose, in its place", "solid CH₄ from the Materials Project", "solid KH from the Materials Project", "solid KC₈ from the Materials Project"]}, "unpaired_electrons": {"+1": 0, "0": 1, "-1": 0}, "capture_of_a_carrier": {"charge_before": 1, "captures": "electron", "zero_phonon_line_eV": 2.59, "relaxation_energy_eV": 0.87, "mean_phonon_energy_meV": 79, "huang_rhys_factor": 11.0, "classical_barrier_to_nonradiative_capture_eV": 0.85, "emission_peak_if_radiative_eV": 1.72, "emission_width_at_300_K_eV": 0.65}}, "ground_state": {"method": "r²SCAN+rVV10", "program": "our DFT code", "energy_above_hull_meV_per_atom": 138, "magnetic_order": "none"}, "notes_on_the_results": {"notes": ["Charges from +3 to −1 were calculated, in a supercell of 112 atoms whose images lie 10.7 Å apart. There, at one mean-value k-point, away from Γ, VASP relaxed twelve defect structures with PBEsol, and then, with r²SCAN+rVV10, the best at each charge that the defect held. A relaxation stops, often at its first step in the second functional, once it is predicted to gain under 4 meV more in the first or 8 meV in the second, and that gain is counted. One that runs out of steps may have up to 50 meV left. The size correction (after Kumagai and Oba) uses a static permittivity of 3.4 to 3.7 by axis. Of three sites it is on the one that is lowest at a charge of +1, by 0.63 and 0.65 eV in PBEsol. Its other charges were started only there, and on another site its levels may differ. Of the nine sites that H has, only three were calculated.", "Aligned by the mean electrostatic potential, HSE06's valence-band top lies 0.60 eV below r²SCAN+rVV10's, and its conduction-band bottom 0.37 eV above r²SCAN+rVV10's, whose gap is 4.05 eV with the supercell's settings. Unless it is said below, a deep level stays put while those edges move, so its depth changes by that edge's shift.", "At a charge of +1, one H atom nearby moves 1.9 Å, into the empty site (so that the vacancy is then on that atom's site), and then has 1 B at 1.21 Å. At a charge of 0, with one unpaired electron and 59% of the atoms' spin on one B, one H atom nearby moves 1.9 Å, into the empty site (so that the vacancy is then on that atom's site), and then has 1 B at 1.22 Å. At a charge of −1, one H atom nearby moves 2.1 Å, into the empty site (so that the vacancy is then on that atom's site), and then has 1 B at 1.26 Å.", "By these energies the crystal can't form from H₂ and N₂ at 1000 K and 1 bar (−0.71 eV for H and −1.03 eV for N), so, of the growths that its competing phases allow, the one that needs the least of those gases is taken, whether or not it is the best. These energies put the crystal 138 meV per atom above its competing phases of other formulas, so it is taken as level with them, which narrows the chemical potentials' range or fixes them.", "At a charge of +1 the defect can capture an electron from the conduction-band bottom, which frees 2.59 eV. The atoms then move, by 3.2 amu^½ Å in mass-weighted distance, and give 0.87 eV to phonons, so the emission peaks at 1.72 eV. Of that relaxation, 0.24 eV is the correction for the cell's size, mostly for the ions' polarisation beyond it. The motion and its forces are only those within the cell. By the forces that set off that motion, the phonons' mean energy is 79 meV, and so the Huang–Rhys factor is 11. That makes the band 0.62 eV wide at half its height in the cold, and 0.65 eV at 300 K. The two states' parabolas cross 0.85 eV up, which is the classical barrier to capture without light. Any error in HSE06's gap passes into these energies. Stiff modes rule the phonons' mean energy, so the Huang–Rhys factor is a lower bound. In our tests in GaN, this method's emission peaks were 0.15 to 0.9 eV too low.", "A separate search, for the crystal's doping limits, found this defect lower, with a formation energy at the valence-band top of 5.35 eV at a charge of −1, though perhaps on another site. So a stable charge or a level may be missing or wrong here.", "With the Fermi level less than 0.98 eV above the valence-band top its energy is below zero, so it would form until it had pushed the Fermi level back. No growth is in equilibrium with so unstable a crystal. Its own atoms' chemical potentials are on average 0.14 eV higher than those that are used, and one element's may be many times that, which would shift the formation energies, but not the levels.", "At a charge of +1, 0 and −1 the vacancy has moved from the site that is named to a neighbouring one, which may be of another kind. Only the nearest neighbours are listed, so longer bonds may be left out. HSE06 often makes so wide a gap too narrow, by a few tenths of an eV or, in the widest, by over 2 eV, so levels may lie further from one edge or both than is given, and one just inside the true gap may be missed. The edges' error also passes into the formation energies of charged states, and of those with a shallow or localised carrier.", "The remaining notes are on the crystal's structure and ground state.", "Its volume ends 7% smaller than in the measured structure from which it began. The calculation leaves out thermal and zero-point expansion."], "on_the_method": {"known_error": "This sort of defect wasn't checked systematically, but donors' levels deeper than 0.1 eV were 0.4 eV from measured ones on average, and anion vacancies' 0.6 eV; formation energies were 0.5 eV off for Schottky and Frenkel pairs, nearly all in halides, and a like calculation of neutral oxygen vacancies was 0.8 eV off."}}, "run_times": {"this_property": ["Our DFT code, r²SCAN single point, 2 runs (56 atoms): 7 s (24 k-points) and 13 s (80 k-points) on 16 vCPUs (AMD EPYC).", "Our DFT code, r²SCAN single point with band energies, 2 runs (56 atoms, 24 k-points): 8 s (bands at 10 k-points) and 13 s (bands at 55 k-points) on 16 vCPUs (AMD EPYC).", "Our DFT code, HSE06 single point (56 atoms, 12 k-points): 68 s on 16 vCPUs (AMD EPYC).", "Our DFT code, r²SCAN single point with band energies (56 atoms, 48 k-points, bands at 4 k-points): 26 s on 16 vCPUs (Intel Xeon).", "Our DFT code, r²SCAN DFPT Γ-point phonons, permittivity and Born charges with their ground state (56 atoms, 24 k-points, further k-points of its own for the field's response): 1.8 min on 16 vCPUs (Intel Xeon).", "pydefect, finite-size charge corrections, 12 runs: 2 to 3 s each on 4 vCPUs, summing to 31 s.", "Its runs, timed or not, include those on the perfect crystal, and any on an element, but not those behind its hull of competing phases."]}}